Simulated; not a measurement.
{"formula": "Sr2ZnSe3", "space_group": "Pnma", "property": "relaxed structure and formation energy", "method": {"name": "r²SCAN+rVV10", "program": "dft"}, "notes": ["A learned potential took the relaxation's first steps, and DFT finished it. No distortion of lower symmetry was looked for, except any that an order of spins or orbitals brings, so the crystal may be unstable against one.", "The hull is built from a list of measured and predicted phases of these elements, in the same method. Most of those were relaxed by a learned potential and then loosely by DFT, which in a few left the potential's cell as it was.", "A label such as Sr1 counts that element's sites, in the structure's order.", "The formation energy is relative to fcc Sr (ferromagnetic in r²SCAN+rVV10, unlike the real metal; the moments lower that metal by about 8 meV per Sr atom), hcp Zn and trigonal Se.", "Our list of phases has no other structure of this formula, so none was compared.", "The gap in r²SCAN+rVV10 is typically 20 to 30% too narrow, by our tests."], "values": {"formation_energy_eV_per_atom": -1.829, "energy_above_hull_meV_per_atom": 39, "cohesive_energy_eV_per_atom": 4.11, "band_gap_eV": 2.42, "gap_is_direct": true, "least_direct_gap_eV": 2.42, "density_g_per_cm3": 5.02, "volume_Å3_per_atom": 26.31, "magnetic_order": "none", "dimensions_of_bonding": 3, "is_polar": false, "nearest_neighbours_Å": {"Zn–Se": 2.43, "Sr–Se": 3.05}, "neighbours": {"Sr1": "7 Se (4 at 3.14, 2 at 3.24 and 1 at 3.25 Å)", "Sr2": "7 Se at 3.05 to 3.30 Å", "Zn": "4 Se (1 at 2.43, 1 at 2.45 and 2 at 2.51 Å) [ZnSe₄ tetrahedron, angles 105 to 114°]", "Se1": "2 Zn at 2.51 Å (114° apart) and 4 Sr (2 at 3.18, 1 at 3.25 and 1 at 3.30 Å)", "Se2": "1 Zn at 2.45 Å and 5 Sr (4 at 3.14 and 1 at 3.17 Å)", "Se3": "1 Zn at 2.43 Å and 5 Sr (2 at 3.05, 2 at 3.24 and 1 at 3.28 Å)"}, "shortest_distances_of_other_pairs_Å": {"Sr–Zn": 3.58}, "lowest_mixture_of_other_formulas": [{"formula": "SrSe", "space_group": "Fm-3m", "share_of_atoms": 0.667, "formation_energy_eV_per_atom": -2.388, "structure_is_from": "the Materials Project"}, {"formula": "ZnSe", "space_group": "F-43m", "share_of_atoms": 0.333, "formation_energy_eV_per_atom": -0.828, "structure_is_from": "the Materials Project"}], "energy_above_that_mixture_meV_per_atom": 39}, "structure": {"cell": {"a": 8.796, "b": 4.212, "c": 17.04}, "sites": [["Sr", "4c", 0.0777, 0.25, 0.2143], ["Sr", "4c", 0.2463, 0.25, 0.9592], ["Zn", "4c", 0.1312, 0.25, 0.6351], ["Se", "4c", 0.0066, 0.25, 0.4011], ["Se", "4c", 0.1858, 0.25, 0.7761], ["Se", "4c", 0.3786, 0.25, 0.5712]], "relaxed_in": "r²SCAN+rVV10", "before_relaxation": {"source": "a calculated one from the Open Quantum Materials Database", "space_group": "Pnma", "cell": {"a": 8.899, "b": 4.26, "c": 17.202}, "sites": [["Sr", "4c", 0.0802, 0.25, 0.215], ["Sr", "4c", 0.2455, 0.25, 0.9604], ["Zn", "4c", 0.1294, 0.25, 0.6351], ["Se", "4c", 0.009, 0.25, 0.4017], ["Se", "4c", 0.1833, 0.25, 0.7765], ["Se", "4c", 0.3776, 0.25, 0.5714]]}}, "notes_on_the_results": {"notes": ["Through its 7 Se, Sr1 shares faces with 2 Sr, edges with 7 Sr and 4 Zn, and corners with 7 Sr. Through its 7 Se, Sr2 shares edges with 11 Sr and 3 Zn, and corners with 3 Sr and 4 Zn. Through its 4 Se, Zn shares edges with 7 Sr, and corners with 4 Sr and 2 Zn (Zn–Se–Zn 114°).", "The relaxed crystal is itself among the listed phases, one built by analogy with a form of Ba₂ZnSe₃.", "No moments survive from a start with parallel spins.", "The band gap is direct, at Γ."], "on_the_method": {"known_error": "On compounds with a large volume per atom in our tests, it missed measured formation enthalpies by 0.06 eV per atom and volumes by 1.7% on average. Its competing phases and elements may have used any of our builds. Put on one zero, their energies agreed within 0.13 meV per atom in nine of ten, but about one magnetic run in fifty ended in another state."}}, "run_times": {"relaxation_and_ground_state": ["The learned potential PET-MAD, first guess at the structure, which DFT may not use (24 atoms): 9 s on 4 vCPUs (Intel Xeon).", "r²SCAN+rVV10 single point, 2 runs (24 atoms): 19 s (16 k-points, spin-polarised) and 20 s (72 k-points) on 16 vCPUs.", "r²SCAN+rVV10 relaxation (24 atoms, 16 k-points, 5 steps): 13 s on 16 vCPUs (AMD EPYC).", "r²SCAN+rVV10 single point with band energies, 2 runs (24 atoms, 16 k-points): 13 s (bands at 8 k-points) and 14 s (bands at 32 k-points) on 16 vCPUs (AMD EPYC).", "r²SCAN+rVV10 single point with band energies, 2 runs (24 atoms, 16 k-points): 27 s (bands at 4 k-points) and 27 s (bands at 5 k-points) on 4 vCPUs (AMD EPYC).", "Together these used 25 vCPU-minutes."]}}